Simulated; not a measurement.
{"formula": "CsAlBr4", "space_group": "Pnma", "property": "surface energy and band edges", "of": {"face": "(1 0 1)", "termination": "Cs, with 2 Br at 0.58 Å beneath it as cut"}, "method": {"name": "r²SCAN+rVV10 on a slab", "program": "dft"}, "notes": ["The cut parts a slightly buckled plane of atoms, and a face that ends in the whole plane can have very different values.", "The cut breaks 8.7 Cs–Br (3.68 to 3.99 Å) bonds per nm², for the two new faces together.", "The slab is bare and stoichiometric. A learned potential (PET-OMat) chose its cut and starting positions, from which r²SCAN+rVV10 relaxed it, with its middle held.", "The remaining notes are on the crystal's structure and ground state.", "The gap of a halide in r²SCAN+rVV10 is typically 25 to 35% too narrow, by our tests."], "caution": "Some of these results are doubtful; see the notes after them.", "structure": {"cell": {"a": 12.082, "b": 7.404, "c": 9.791}, "sites": [["Cs", "4c", 0.1811, 0.25, 0.1731], ["Al", "4c", 0.0727, 0.25, 0.6926], ["Br", "4c", 0.2277, 0.25, 0.5555], ["Br", "4c", 0.4101, 0.25, 0.9291], ["Br", "8d", 0.0818, 0.0002, 0.8335]], "relaxed_in": "r²SCAN+rVV10", "starting_structure": "a measured one from the Crystallography Open Database", "slab": {"atoms": 72, "thickness_A": 22.8, "surface_cell": {"a": 7.4, "b": 15.55, "gamma": 90.0}}}, "values": {"surface_energy_J_per_m2": null, "ionisation_energy_eV": null, "electron_affinity_eV": null}, "ground_state": {"method": "r²SCAN+rVV10", "program": "dft", "energy_above_hull_meV_per_atom": 5, "magnetic_order": "none"}, "notes_on_the_results": {"notes": ["More than 3.5 Å below the face, neighbouring atoms move 0.8 Å against each other as the slab relaxes, so it may no longer be a piece of this crystal. So its figures are unreliable, and none is given as a value.", "The remaining notes are on the crystal's structure and ground state.", "The crystal lies 5 meV per atom above another structure of this formula, one built by analogy with a form of CsTlBr₄, in space group P2_12_12_1."], "on_the_method": {"known_error": "None applies, since it gives no value."}}, "run_times": {"this_property": ["The learned potential PET-OMat, first guess at the structure, which DFT may not use (24 atoms): 17 s on 4 vCPUs (AMD EPYC).", "The learned potential PET-OMat, screening and relaxations of candidate slabs, 4 runs (at most 128 atoms): from 70 s (1 face) to 8.1 min (13 faces) on 16 vCPUs, summing to 14 min.", "r²SCAN+rVV10 relaxation in a fixed cell, 7 runs (6 k-points, cell with vacuum): from 20 s (24 atoms, 7 steps) to 90 s (72 atoms, 6 steps) on 16 vCPUs, summing to 4.9 min.", "r²SCAN+rVV10 single point, 8 runs (cell with vacuum): from 9 s (48 atoms, 2 k-points) to 43 s (72 atoms, 6 k-points) on 16 vCPUs, summing to 3.0 min.", "r²SCAN+rVV10 single point, 4 runs (24 atoms): from 32 s (4 k-points, cell with vacuum) to 40 s (24 k-points) on 4 vCPUs, summing to 2.4 min.", "r²SCAN+rVV10 single point with band energies, 3 runs (bands at 14 k-points, cell with vacuum): from 42 s (48 atoms, 9 k-points) to 1.9 min (72 atoms, 6 k-points) on 16 vCPUs (AMD EPYC), summing to 3.7 min.", "r²SCAN+rVV10 single point with band energies, 2 runs (24 atoms, bands at 1 k-point): 16 s (8 k-points) and 19 s (12 k-points) on 4 vCPUs (Intel Xeon).", "HSE06 single point with band energies (24 atoms, 8 k-points, bands at 1 k-point): 14 s on 32 vCPUs (AMD EPYC).", "HSE06 single point, 2 runs (cell with vacuum): 25 s (24 atoms, 4 k-points) and 31 s (48 atoms, 2 k-points) on 16 vCPUs (AMD EPYC).", "Together these used 7.5 vCPU-hours.", "These runs were for 4 cuts of its faces together."]}}